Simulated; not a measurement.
{"formula": "NaCdVO4", "space_group": "Cmcm", "property": "elastic stiffness", "method": {"name": "r²SCAN, from the stresses under strains of about 1% with the atoms relaxed, at 0 K", "program": "dft", "known_error": "In our tests of r²SCAN on semiconductors and insulators without moments, the bulk modulus was typically 6% from the measured one (167 crystals), and the shear modulus 4%, mostly too high (57)."}, "notes": ["The constants are the independent ones, in Voigt's notation, with x along a and y in the plane of a and b.", "The first three moduli are a polycrystal's, as Hill's means of Reuss's and Voigt's bounds, and they give the sound speeds and the Debye temperature. The hydrostatic bulk modulus is a single crystal's, in the limit of zero pressure. The minimum conductivity is Cahill's estimate of what vibrations alone would carry in the same solid fully disordered, at high temperature, and isn't the crystal's.", "An elastically stable crystal can still have unstable vibrations.", "The remaining notes are on the crystal's structure and ground state.", "In a chromate or an alkali metal's vanadate, the gap in r²SCAN can be too wide, as four were by 15 to 23% in our tests."], "caution": "Some of these results are doubtful; see the notes after them.", "values": {"bulk_modulus_GPa": 64.4, "shear_modulus_GPa": 16.2, "young_modulus_GPa": 44.9, "poisson_ratio": 0.38, "elastically_stable": true, "elastic_constants_GPa": {"C11": 87.8, "C12": 18.2, "C13": 38.1, "C22": 108, "C23": 68.2, "C33": 200, "C44": 21.8, "C55": 23.7, "C66": 1.2}, "density_g_per_cm3": 4.37, "hydrostatic_bulk_modulus_GPa": 57.1, "bulk_modulus_bounds_GPa": [57.1, 71.6], "shear_modulus_bounds_GPa": [5.0, 27.4], "universal_anisotropy_index": 22, "bulk_over_shear_modulus": 3.97, "young_moduli_along_x_y_z_GPa": [80.2, 84.1, 149], "linear_compressibilities_along_x_y_z_per_TPa": [9.58, 7.21, 0.71], "longitudinal_sound_speed_km_per_s": 4.44, "transverse_sound_speed_km_per_s": 1.93, "mean_sound_speed_km_per_s": 2.18, "debye_temperature_K": 272, "minimum_lattice_thermal_conductivity_W_per_m_K": 0.81}, "structure": {"cell": {"a": 6.035, "b": 9.282, "c": 6.791}, "sites": [["Na", "4a", 0, 0, 0], ["Cd", "4c", 0, 0.3205, 0.25], ["V", "4c", 0, 0.6402, 0.25], ["O", "8f", 0, 0.2508, 0.5458], ["O", "8g", 0.2263, 0.5294, 0.25]], "relaxed_in": "r²SCAN", "starting_structure": "a calculated one from the Materials Project"}, "ground_state": {"method": "r²SCAN", "program": "dft", "energy_above_hull_meV_per_atom": 63, "magnetic_order": "none"}, "notes_on_the_results": {"notes": ["The crystal is so anisotropic that its polycrystal's shear modulus, and what follows from that, is only a rough guide. The stiffness against the strain ε₆ is so near zero that a small error could make the crystal unstable.", "With so soft a strain, the shear modulus, and all that follows from that, is rough.", "The remaining notes are on the crystal's structure and ground state.", "The crystal lies 63 meV per atom above another structure of this formula, one from the Materials Project in space group Cmcm too but with its atoms arranged differently."]}, "run_times": {"this_property": ["r²SCAN relaxation in a fixed cell for the elastic constants, 7 runs (14 atoms, 128 k-points): from 8 s (4 steps) to 29 s (6 steps) on 16 vCPUs, summing to 2.1 min."]}}